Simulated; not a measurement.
{"series": "Loss of F from CFₙCl₄₋ₙ as a radical, in the gas", "what_changes": "the number of F ligands, n", "about": "These values are gathered from the members' own records, and the series may have further members that aren't given here. A pair of members is compared in the methods that have both. The methods disagree on it if two put it in opposite orders, each by more than any stated margin, and it's otherwise too close to tell if one is within that margin. Signs are counted likewise. A percentage is null where the mean size is within the margin. Agreement between methods doesn't show that they're right.", "quantities": [{"quantity": "the reaction's enthalpy at 298 K, in kJ/mol", "methods_and_checks": ["Single points, in Gaussian bases, on PBE0-D3(BJ) structures, with shared vibrational and spin–orbit terms. CCSD(T) is in a triple-zeta basis, with MP2's correction to quadruple zeta. A member may never have been made. The check that follows covers only the members that are marked as within it. On 36 measured main-group bond enthalpies (nearly all to H, halogens or alkyls, and none of them to Ga or In), ωB97M-V is off by a mean of 10 kJ/mol (3.1%), and passes the marks that were set beforehand."], "members": [{"member": "CFCl3", "note": "It's within the check.", "ωB97M-V": 441.9, "PBE0-D3(BJ)": 420.6, "r²SCAN-D4": 423.6, "ωB97M(2)": 438.6, "CCSD(T)": 436.0}, {"member": "CF2Cl2", "note": "It's within the check.", "ωB97M-V": 481.3, "PBE0-D3(BJ)": 460.7, "r²SCAN-D4": 462.3, "ωB97M(2)": 477.2, "CCSD(T)": 475.2}, {"member": "CF3Cl", "note": "It's within the check.", "ωB97M-V": 514.9, "PBE0-D3(BJ)": 495.1, "r²SCAN-D4": 495.6, "ωB97M(2)": 510.4, "CCSD(T)": 509.7}, {"member": "CF4", "note": "It's within the check.", "ωB97M-V": 544.7, "PBE0-D3(BJ)": 525.4, "r²SCAN-D4": 525.0, "ωB97M(2)": 539.4, "CCSD(T)": 540.4}], "agreement": {"margin": 4.0, "all methods": {"on_each_member's_sign": {"agree": 4, "disagree": 0}, "on_each_pair's_order": {"agree": 6, "disagree": 0}}, "PBE0-D3(BJ) against ωB97M-V": {"on_each_member's_sign": {"agree": 4, "disagree": 0}, "on_each_pair's_order": {"agree": 6, "disagree": 0}, "mean_difference": -20.2, "mean_absolute_difference_as_percent_of_the_mean_size": 4.1, "mean_absolute_difference_in_changes_between_members_as_percent_of_their_mean_size": 2.0}, "r²SCAN-D4 against ωB97M-V": {"on_each_member's_sign": {"agree": 4, "disagree": 0}, "on_each_pair's_order": {"agree": 6, "disagree": 0}, "mean_difference": -19.1, "mean_absolute_difference_as_percent_of_the_mean_size": 3.8, "mean_absolute_difference_in_changes_between_members_as_percent_of_their_mean_size": 1.3}, "ωB97M(2) against ωB97M-V": {"on_each_member's_sign": {"agree": 4, "disagree": 0}, "on_each_pair's_order": {"agree": 6, "disagree": 0}, "mean_difference": -4.3, "mean_absolute_difference_as_percent_of_the_mean_size": 0.9, "mean_absolute_difference_in_changes_between_members_as_percent_of_their_mean_size": 1.9}, "CCSD(T) against ωB97M-V": {"on_each_member's_sign": {"agree": 4, "disagree": 0}, "on_each_pair's_order": {"agree": 6, "disagree": 0}, "mean_difference": -5.38, "mean_absolute_difference_as_percent_of_the_mean_size": 1.1, "mean_absolute_difference_in_changes_between_members_as_percent_of_their_mean_size": 1.8}}}, {"quantity": "the length of the bond that breaks, in Å", "methods_and_checks": ["Relaxed in PBE0-D3(BJ), in the DFT code. On 33 measured gas-phase bond lengths, PBE0-D3(BJ) is off by a mean of 0.009 Å (0.5%), and passes the marks that were set beforehand."], "members": [{"member": "CFCl3", "PBE0-D3(BJ)": 1.334}, {"member": "CF2Cl2", "PBE0-D3(BJ)": 1.327}, {"member": "CF3Cl", "PBE0-D3(BJ)": 1.322}, {"member": "CF4", "PBE0-D3(BJ)": 1.318}]}]}